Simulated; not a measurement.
{"formula": "CdSiAs2", "space_group": "P-4m2", "property": "surface energy and work function", "of": {"face": "(1 0 0)", "termination": "half a plane of SiAs, with CdAs at 1.98 Å beneath it as cut"}, "method": {"name": "r²SCAN on a slab", "program": "dft", "known_error": "In our r²SCAN tests, work functions were 0.2 eV too low on average and up to 0.7 (37 faces of 16 crystals), and five elements' mean surface energies within 21% of measurement; compounds' are untested."}, "notes": ["The surface stress is rough: in our test on one face of a metal, it went from 0.8 to 1.9 N/m with the mesh and the thickness.", "The cut leaves half of one plane on each side, and a face that ends in a whole plane can have very different values.", "The cut breaks 4.1 Cd–As (2.61 Å) and 4.1 Si–As (2.40 Å) bonds per nm², for the two new faces together.", "The slab is bare and stoichiometric. A learned potential (PET-OMat) chose its cut and starting positions, from which r²SCAN relaxed it. A reconstruction may have been missed, and no other thickness was tried."], "caution": "The crystal's structure or ground state is in some doubt; see the notes after the results.", "values": {"surface_energy_J_per_m2": 0.6, "work_function_eV": 4.52, "tensile_surface_stress_averaged_over_directions_N_per_m": 1.0, "outer_atoms_move_out_from_slab_middle_A": {"Si": -0.61, "As": 0.4}}, "structure": {"cell": {"a": 3.954, "c": 6.145}, "sites": [["Cd", "1a", 0, 0, 0], ["Si", "1c", 0.5, 0.5, 0.5], ["As", "2g", 0, 0.5, 0.2777]], "relaxed_in": "r²SCAN", "starting_structure": "a calculated one from the Alexandria database", "slab": {"atoms": 32, "thickness_A": 15.8, "surface_cell": {"a": 3.95, "b": 12.29, "gamma": 90.0}}}, "ground_state": {"method": "r²SCAN", "program": "dft", "energy_above_hull_meV_per_atom": 98, "magnetic_order": "none"}, "notes_on_the_results": {"notes": ["Another cut of this face gives 0.52 J/m², as the mean of its two sides.", "The remaining notes are on the crystal's structure and ground state.", "The crystal lies 98 meV per atom above another structure of this formula, one from the Materials Project in space group I-42d.", "The ground state's bands, in r²SCAN, touch or overlap only slightly, and that functional can close a real gap."]}, "run_times": {"this_property": ["The learned potential PET-OMat, first guess at the structure, which DFT may not use (4 atoms): 11 s on 4 vCPUs (AMD EPYC).", "The learned potential PET-OMat, screening and relaxations of candidate slabs, 3 runs (at most 112 atoms): from 41 s (1 face) to 3.6 min (12 faces) on 16 vCPUs, summing to 5.0 min.", "r²SCAN relaxation in a fixed cell, 4 runs (cell with vacuum): from 19 s (24 atoms, 49 k-points, 5 steps) to 68 s (32 atoms, 30 k-points, 6 steps) on 16 vCPUs, summing to 2.6 min.", "r²SCAN single point, 4 runs (cell with vacuum): from 17 s (16 atoms, 126 k-points) to 2.2 min (28 atoms, 70 k-points) on 16 vCPUs, summing to 5.1 min.", "r²SCAN single point, 4 runs: from 35 s (8 atoms, 1,100 k-points) to 1.7 min (4 atoms, 2,240 k-points) on 4 vCPUs (Intel Xeon), summing to 3.9 min.", "r²SCAN single point with band energies, 2 runs (cell with vacuum): 61 s (24 atoms, 100 k-points, bands at 17 k-points) and 3.7 min (28 atoms, 70 k-points, bands at 22 k-points) on 16 vCPUs (Intel Xeon).", "Together these used 4.9 vCPU-hours.", "These runs were for 4 cuts of its faces together."]}}